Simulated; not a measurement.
{"formula": "Rb3KAu2H6", "space_group": "P-3m1", "property": "effective masses", "method": {"name": "r²SCAN without spin–orbit coupling or phonons, as the bare bands' conductivity masses, averaged over each edge's carriers at 300 K", "program": "The DFT code and BoltzTraP2 26.3.1", "known_error": "We have no test on bands as narrow as its holes', whose masses depend strongly on the functional, and whose real carriers often hop as small polarons, while in our tests the electrons' masses of 12 semiconductors were 8% off HSE06's."}, "notes": ["A carrier's mass is the harmonic mean over directions.", "The distance to the next band is the least at one k-point, among the states within 0.1 eV of the edge.", "Spin–orbit coupling on its heavy atoms can change the masses markedly.", "Spin–orbit coupling splits a degenerate valence top, and can make the holes' density-of-states mass lighter.", "Coordinates of k are in the reciprocal axes of the conventional cell.", "The remaining notes are on the crystal's structure and ground state.", "The gap in r²SCAN is typically 20 to 30% too narrow, by our tests."], "values": {"electron_mass_mₑ": 1.3, "electron_masses_by_direction_mₑ": {"in the ab plane": 1.0, "along c": 2.6}, "electron_density_of_states_mass_mₑ": 1.9, "effective_density_of_conduction_states_at_300_K_per_cm3": 6.7e+19, "conduction_bottom_at": "near k = (0, 0, 0.17)", "distance_to_the_next_conduction_band_eV": 0.91, "hole_mass_mₑ": 4.3, "hole_masses_by_direction_mₑ": {"in the ab plane": 5.9, "along c": 2.8}, "hole_density_of_states_mass_mₑ": 8.4, "effective_density_of_valence_states_at_300_K_per_cm3": 6.1e+20, "valence_top_at": "Γ", "distance_to_the_next_valence_band_eV": 0.0}, "structure": {"cell": {"a": 6.435, "c": 7.525}, "sites": [["Rb", "1a", 0, 0, 0], ["Rb", "2d", "1/3", "2/3", 0.2766], ["K", "1b", 0, 0, 0.5], ["Au", "2d", "1/3", "2/3", 0.7378], ["H", "6i", 0.1796, 0.8204, 0.736]], "relaxed_in": "r²SCAN", "starting_structure": "a calculated one from the Alexandria database"}, "ground_state": {"method": "r²SCAN", "program": "dft", "energy_above_hull_meV_per_atom": 46, "magnetic_order": "none"}, "notes_on_the_results": {"notes": ["The conduction band comes within 0.02 eV of its bottom at Γ too.", "Two bands meet at the valence top, to within 5 meV."]}, "run_times": {"this_property": ["r²SCAN single point with band energies, 2 runs (12 atoms, 36 k-points): 5 s (bands at 2 k-points) and 10 s (bands at 31 k-points) on 4 vCPUs (Intel Xeon).", "r²SCAN single point with band energies, 4 runs (12 atoms, 36 k-points): from 5 s (bands at 154 k-points) to 12 s (bands at 320 k-points) on 16 vCPUs, summing to 35 s.", "BoltzTraP2, band interpolation and Boltzmann transport (12 atoms, 5 bands, 355 irreducible k-points): 5 s on 4 vCPUs (Intel Xeon).", "Together these used 11 vCPU-minutes."]}}